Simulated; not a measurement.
{"formula": "YbNi2H6", "space_group": "P6/mmm", "property": "relaxed structure and formation energy", "method": {"name": "r²SCAN", "program": "dft", "known_error": "On compounds other than oxides and halides in our tests, it missed measured formation enthalpies by 0.06 eV per atom and volumes by 1.6% on average. Its competing phases and elements may have used any of our builds. Put on one zero, their energies agreed within 0.13 meV per atom in nine of ten, but about one magnetic run in fifty ended in another state."}, "notes": ["A learned potential took the relaxation's first steps, and DFT finished it. No distortion of lower symmetry was looked for, except any that an order of spins or orbitals brings, so the crystal may be unstable against one.", "The values with spin–orbit coupling rest on a further run, with no atom moved and the spins started along c. All the others leave it out.", "The hull is built from a list of measured and predicted phases of these elements, in the same method. Most of those were relaxed by a learned potential and then loosely by DFT, which in a few left the potential's cell as it was.", "In our tests the cohesive energies of 22 transition metals missed by 0.4 eV per atom on average, and a compound carries its elements' errors in proportion.", "The states at the Fermi level are averaged over about 0.1 eV.", "The formation energy leaves out zero-point energy, which matters with so much hydrogen.", "The formation energy is relative to fcc Yb, ferromagnetic fcc Ni and H₂ molecules.", "Our list of phases has no other structure of this formula, so none was compared.", "r²SCAN binds trivalent Yb too weakly, by about 0.6 eV for each Yb atom beyond its usual error, and divalent YbCl₂ by 0.4, in our tests against measurement. It also puts Yb's filled 4f levels too high, which narrows the gap of a compound of divalent Yb or closes it."], "caution": "Some of these results are doubtful; see the notes after them.", "values": {"formation_energy_eV_per_atom": -0.368, "energy_above_hull_meV_per_atom": 0, "cohesive_energy_eV_per_atom": 3.18, "band_gap_eV": 0.0, "states_at_fermi_level_per_eV_per_atom": 0.47, "unenhanced_sommerfeld_coefficient_mJ_per_K2_per_mol_of_atoms": 1.1, "density_g_per_cm3": 7.27, "volume_Å3_per_atom": 7.52, "magnetic_order": "antiferromagnetic", "kind_of_order_is_decided_in_this_method": true, "net_moment_μB_per_formula_unit": 0.0, "formation_energy_with_spin_orbit_eV_per_atom": -0.372, "band_gap_with_spin_orbit_eV": 0.0, "states_at_fermi_level_with_spin_orbit_per_eV_per_atom": 0.58, "dimensions_of_bonding": 3, "is_polar": false, "nearest_neighbours_Å": {"Ni–H": 1.61, "Yb–H": 2.42}, "neighbours": {"Yb": "12 H at 2.42 Å", "Ni": "6 H at 1.61 Å and 3 Ni at 2.52 Å [NiH₆ trigonal prism]", "H": "2 Ni at 1.61 Å (102° apart) and 2 Yb at 2.42 Å"}, "shortest_distances_of_other_pairs_Å": {"Yb–Ni": 3.25}, "lowest_mixture_of_other_formulas": [{"formula": "YbNiH4", "space_group": "Cmcm", "share_of_atoms": 0.667, "formation_energy_eV_per_atom": -0.496, "structure_is_by_analogy": true}, {"formula": "Ni3H4", "space_group": "Pm-3m", "share_of_atoms": 0.259, "formation_energy_eV_per_atom": -0.017, "structure_is_from": "Alexandria"}, {"formula": "H2", "share_of_atoms": 0.074}], "energy_above_that_mixture_meV_per_atom": -33}, "structure": {"cell": {"a": 4.359, "c": 4.114}, "sites": [["Yb", "1a", 0, 0, 0], ["Ni", "2d", "1/3", "2/3", 0.5], ["H", "6i", 0.5, 0, 0.2545]], "relaxed_in": "r²SCAN", "before_relaxation": {"source": "a guess, made by putting other elements into another crystal's structure, and relaxing or resizing it with learned potentials", "space_group": "P6/mmm", "cell": {"a": 4.362, "c": 4.142}, "sites": [["Yb", "1a", 0, 0, 0], ["Ni", "2d", "1/3", "2/3", 0.5], ["H", "6i", 0.5, 0, 0.2555]]}}, "notes_on_the_results": {"notes": ["Through its 12 H, Yb shares edges with 6 Yb and 12 Ni. Through its 6 H, Ni shares edges with 6 Yb and 3 Ni.", "The relaxed crystal is itself among the listed phases, one built by analogy with a form of TbNi₂H₆.", "DFT often gives a metal weak moments that the real one lacks, so this one's may not be real."]}, "run_times": {"relaxation_and_ground_state": ["The learned potential PET-OMat, first guess at the structure, which DFT may not use (9 atoms): 15 s on 4 vCPUs (AMD EPYC).", "r²SCAN single point, 5 runs (9 atoms): from 6 s (576 k-points, light settings) to 13 s (12×12×12 k-mesh) on 4 vCPUs (Intel Xeon), summing to 47 s.", "r²SCAN single point, 7 runs (18 atoms, spin-polarised): from 11 s (288 k-points, light settings) to 32 s (864 k-points) on 16 vCPUs, summing to 2.0 min.", "r²SCAN relaxation (9 atoms, 9×9×9 k-mesh, 7 steps): 17 s on 4 vCPUs (Intel Xeon).", "r²SCAN relaxation, 2 runs (18 atoms, 864 k-points, spin-polarised, 6 steps): 40 to 47 s each on 16 vCPUs (Intel Xeon).", "r²SCAN single point, 12 runs (spin-polarised): from 30 s (9 atoms, 576 k-points, light settings) to 5.0 min (9 atoms, 12×12×12 k-mesh) on 4 vCPUs (Intel Xeon), summing to 20 min.", "r²SCAN single point (18 atoms, 320 k-points, spin-polarised, light settings): 12 s on 16 vCPUs (Intel Xeon).", "r²SCAN single point with band energies (18 atoms, 864 k-points, bands at 282 k-points, spin-polarised): 29 s on 16 vCPUs (Intel Xeon).", "r²SCAN single point with density of states (18 atoms, 128 k-points, 1,024-point k-mesh for the density of states, spin-polarised): 24 s on 16 vCPUs (Intel Xeon).", "r²SCAN+SOC single point with density of states (18 atoms, 128 k-points, 1,024-point k-mesh for the density of states): 61 s on 16 vCPUs (Intel Xeon).", "Together these used 2.9 vCPU-hours."]}}